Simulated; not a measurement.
{"formula": "EuMnO3", "space_group": "Pnma", "property": "relaxed structure and ground state", "method": {"name": "rev-vdW-DF2", "program": "VASP 6.6.1", "in_general": "The crystal is relaxed with density functional theory in VASP, a plane-wave PAW code, using rev-vdW-DF2, a nonlocal van der Waals functional, with spin. DFT starts from a learned potential's guess (PET-MAD or PET-OMat) where that lies near the starting structure, and from the starting structure too where the guess goes far. A few collinear magnetic orders are tried wherever a moment survives, and the relaxation keeps the starting symmetry unless such an order lowers it. All this is at 0 K, for perfectly ordered crystals, without zero-point energy, spin–orbit coupling or a Hubbard U. VASP gives the energies, forces and stresses, and our own optimiser moves the atoms and the cell, with the stress corrected for the finite cutoff.", "caveats": ["This functional's exchange is a GGA's, which makes a magnetic insulator's gap far too narrow, or closes it. In our test rev-vdW-DF2 gave NiCl₂ 1.0 eV, where HSE06 gave 4.2.", "The ground state's runs didn't search the filling of the open d or f shell, so a state of lower energy, perhaps with a gap, may have been missed."]}, "notes": ["Eu's 4f electrons are in the valence. Functionals often place such levels poorly, and we haven't tested rev-vdW-DF2 on them.", "This functional's exchange is a GGA's, which makes a magnetic insulator's gap far too narrow, or closes it. In our test rev-vdW-DF2 gave NiCl₂ 1.0 eV, where HSE06 gave 4.2."], "caution": "Some of these results are doubtful; see the notes after them.", "values": {"volume_Å3_per_atom": 11.1, "density_g_per_cm3": 7.63, "formation_energy_eV_per_atom": -2.616, "band_gap_eV": 0.0, "magnetic_order": "ferrimagnetic", "net_spin_moment_μB_per_formula_unit": 3.17, "largest_atomic_spin_moment_μB": 6.27}, "structure": {"cell": {"a": 5.401, "b": 7.621, "c": 5.393}, "sites": [["Eu", "4c", 0.0329, 0.25, 0.494], ["Mn", "4a", 0, 0, 0], ["O", "4c", 0.4917, 0.25, 0.564], ["O", "8d", 0.2176, 0.5338, 0.7175]], "relaxed_in": "rev-vdW-DF2", "starting_structure": "a measured one from the Crystallography Open Database", "before_relaxation": {"space_group": "Pnma", "cell": {"a": 5.866, "b": 7.448, "c": 5.34}, "sites": [["Eu", "4c", 0.0759, 0.25, 0.4841], ["Mn", "4a", 0, 0, 0], ["O", "4c", 0.47, 0.25, 0.6], ["O", "8d", 0.1746, 0.5487, 0.7065]]}}, "measured": ["Measured at an unlisted temperature: a = 5.866 Å, b = 7.448 Å and c = 5.340 Å (Mori et al., Materials Letters 54, 238, 2002; COD 1531803). The relaxed volume is 4.8% smaller. In the measured cell, the relaxed fractional coordinates put every atom within 0.29 Å of its measured place. One Eu atom's 8 nearest O in the measured crystal lie at a mean of 2.46 Å, and in the relaxed one the same atoms lie at a mean of 2.53 Å. Either the calculation or the measurement may be at fault, since published coordinates are often much less sure than the cell."], "notes_on_the_results": {"notes": ["Relaxed EuMnO₃: space group Pnma, 20 atoms in the primitive cell, 11.10 Å³ per atom, 7.63 g/cm³", "Neighbours: Eu has 10 O at 2.39 to 3.02 Å [2 more O at 3.16 Å]. Mn has 6 O at 1.94 Å [MnO₆ octahedron]. O1 has 2 Mn at 1.94 Å (159° apart) and 4 Eu (2 at 2.39 to 2.51 and 2 at 2.95 to 3.02 Å). O2 has 2 Mn at 1.94 Å (159° apart) and 3 Eu (1 at 2.42, 1 at 2.60 and 1 at 2.67 Å). The shortest Eu–Mn distance is 3.16 Å, Eu–Eu 3.77 Å and Mn–Mn 3.81 Å.", "DFT ends in this structure both from the starting structure and from a learned potential's guess.", "Formation energy: −2.616 eV per atom, from bcc Eu (space group Im-3m, antiferromagnetic in rev-vdW-DF2), antiferromagnetic γ-Mn (space group I4/mmm, not its usual form) and O₂ molecules.", "A moment of about 6 μB marks Eu as trivalent, or nearly so. The real trivalent ion has no moment in its ground state, since its orbital moment, which is left out here, cancels its spin. Functionals also tend to put its one empty majority-spin 4f level too low, which can make a gap far too narrow.", "Magnetism: ferrimagnetic, with a net moment of 3.17 μB per formula unit (μ₀M = 0.665 T). Spins are opposed in all of the Eu–Mn pairs at 3.16 Å and in all at 3.28 Å. The pairs of Mn spins that O bridges at over 140° are Mn–O–Mn at 3.81 Å (159°). The moments within atomic spheres, whose radii are about 0.4 of each atom's shortest bond and so grow with it, are Eu 6.27, Mn −2.67, O1 −0.08, O2 −0.08 μB.", "This is the lowest state found from 28 collinear starts (14 more did not converge). On the structure relaxed from parallel spins, rougher runs with fewer k-points give the states these energies in meV per Eu or Mn atom, by the share of pairs that are opposed: this order (none of Mn–Mn at 3.83 Å, none of Eu–Eu at 3.79 Å, none at 3.85 Å and all of Eu–Mn at 3.18 Å), −29; none of Mn–Mn at 3.83 Å, all of Eu–Eu at 3.79 Å, all at 3.85 Å and half of Eu–Mn at 3.18 Å, −11.0; none of Mn–Mn at 3.83 Å, none of Eu–Eu at 3.79 Å, all at 3.85 Å and half of Eu–Mn at 3.18 Å, −7.3; parallel, 0; all of Mn–Mn at 3.83 Å, none of Eu–Eu at 3.79 Å, none at 3.85 Å and half of Eu–Mn at 3.18 Å, +31. With each relaxed and with the full k-points, this state lies 33 meV per Eu or Mn atom below parallel spins. The list leaves out further states, from −6.5 up.", "Band gap (rev-vdW-DF2): none, so it is a metal. The density of states at the Fermi level, averaged over about 0.1 eV, is 1.39 per eV per atom. Its spin polarisation is 76%, in favour of the majority spin."], "on_the_method": {"caveats": ["A moment of about 6 μB marks Eu as trivalent, or nearly so. The real trivalent ion has no moment in its ground state, since its orbital moment, which is left out here, cancels its spin. Functionals also tend to put its one empty majority-spin 4f level too low, which can make a gap far too narrow."]}}, "run_times": {"this_calculation": ["VASP, rev-vdW-DF2 single point, 33 runs (spin-polarised): from 2.6 min (20 atoms, 24 k-points, light settings) to 85 min (40 atoms, 32 k-points, light settings) on 32 vCPUs, summing to 9.5 h.", "The learned potential PET-OMat, finite-difference Hessian to precondition DFT's relaxation, 8 runs (20 atoms): 9 to 16 s each on 4 vCPUs, summing to 96 s.", "VASP, rev-vdW-DF2 relaxation, 8 runs (20 atoms, spin-polarised): from 8.7 min (36 k-points, 3 steps) to 58 min (96 k-points, 10 steps) on 32 vCPUs, summing to 3.9 h.", "VASP, rev-vdW-DF2 single point, with its SCF unconverged, 28 runs (spin-polarised, light settings): from 52 min (20 atoms, 72 k-points) to 4.1 h (40 atoms, 32 k-points) on 32 vCPUs, summing to 41 h.", "VASP, check of an input that wasn't run, unfinished, 14 runs: 1 to 3 s each on 32 vCPUs, summing to 20 s.", "VASP, rev-vdW-DF2 single point with band energies (20 atoms, 216 k-points, bands at 126 k-points, spin-polarised): 21 min on 32 vCPUs (AMD EPYC).", "Together these used 1752 vCPU-hours."]}}